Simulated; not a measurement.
{"formula": "Zr6Sb2N", "space_group": "C2/m", "property": "Mössbauer parameters", "of": {"nucleus": "121Sb"}, "method": {"name": "r²SCAN", "program": "dft", "known_error": "In our tests its isomer shifts missed 16 measured ones by 0.5 mm/s on average, and its quadrupole couplings missed 83 measured ones of various elements, three of them Sb's, by 10% in the median."}, "notes": ["The parameters are for atoms at rest. Velocities are for the γ ray of 37.13 keV. The coupling is eQVzz, for the ground level's tabulated quadrupole moment Q of −543 mb (Stone, IAEA, INDC(NDS)-0833, 2021).", "The isomer shift is against InSb, from the density at the nucleus by a straight line that is fitted to the measured shifts of 16 sites. In our tests that line put InSb itself at +0.47 mm/s, and not at zero. How well it ranks similar crystals hasn't been tested.", "Spin–orbit coupling is left out, which can move the gradients at and beside Sb. In our tests it moved some heavy elements' by next to nothing, and Bi's in Bi₂Se₃ by over half."], "values": {"sites": {"Sb": {"isomer_shift_mm_per_s": 2.15, "quadrupole_coupling_mm_per_s": -2.78, "Vzz_1e21_V_per_m2": 6.35, "asymmetry": 0.02, "Vzz_axis": "at 57° to its shortest bond (to Zr)"}}}, "structure": {"cell": {"a": 11.254, "b": 3.617, "c": 9.014, "beta": 90.9}, "sites": [["Zr", "4i", 0.0467, 0, 0.7542], ["Zr", "4i", 0.3675, 0, 0.5446], ["Zr", "4i", 0.3736, 0, 0.964], ["Sb", "4i", 0.244, 0, 0.2492], ["N", "2a", 0, 0, 0]], "relaxed_in": "r²SCAN", "starting_structure": "a calculated one, made by putting other elements into a structure from the Materials Project or the Crystallography Open Database and relaxing it with the learned potential PET-OMat"}, "ground_state": {"method": "r²SCAN", "program": "dft", "energy_above_hull_meV_per_atom": 43, "magnetic_order": "none"}, "notes_on_the_results": {"notes": ["By Löwdin's projections, Sb's valence shell holds 1.46 s and 3.74 p electrons, of which the p orbital along the axis of Vzz holds 1.23 electrons, and the two across it 1.25 each on average. These counts move charge from anions to cations, so they compare only between sites with like neighbours, and to about 0.03 electron. In our tests an imbalance of under 0.2 electron followed the gradient poorly. In a few test crystals an s electron was worth about −19 mm/s of shift, and a p electron +1."]}, "run_times": {"this_property": ["r²SCAN single point with electric field gradients, 2 runs (9 atoms): 16 s (960 k-points) and 32 s (2,304 k-points) on 16 vCPUs (AMD EPYC).", "r²SCAN single point (9 atoms, 576 k-points): 16 s on 16 vCPUs (AMD EPYC).", "Together these used 17 vCPU-minutes."]}}